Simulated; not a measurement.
{"guest": "Nb", "face": "CoSi₂(110)", "about": "Nb in place of Si, from the face inwards. That bears on whether it gathers at the face of a growing film of CoSi2, or is buried in it. The face was cut from the crystal with a = 5.35 Å, with Co and Si outermost.", "method": "Plane-wave PAW DFT in VASP 6.6.1, with its usual datasets at 450 eV. rev-vdW-DF2 made the structures, from the proposals of the learned potential PET-MAD. RPBE, BEEF-vdW and r²SCAN+rVV10 are single points on those, with all lengths scaled to each one's own lattice. The face is an ideal one, in a small cell with no other defect, and energies are electronic unless they say otherwise. The slab is Co24Si48, 9.5 Å thick with its lowest 24 atoms held, in a cell of 0.81 nm² by 23 Å. Its k-mesh is 2×2 shifted for structures and 4×4 shifted for energies, which are extrapolated from a Gaussian smearing of 0.2 eV, and have a dipole correction. The slab's runs have no spin, and each state was tested for a magnet from one start in rev-vdW-DF2. Against rev-vdW-DF2's, lengths are +0.7% in RPBE, +0.2% in BEEF-vdW, -0.7% in r²SCAN+rVV10. The guest is counted from solid Nb, and the atom that it replaces from solid Si, which needn't be in equilibrium with this compound.", "search": "One Si atom was replaced in each of 3 of its planes. At each site, PET-MAD relaxed 32 starts up to 1.5 Å off the site, and DFT the lowest one or two that stayed within 2.4 Å of it and left the other atoms on theirs. Any structure in which whole planes of the film had slid was set aside, even if lower, since these values are for the unfaulted film. The guest may be lower between the atoms, on top of the face, or where a neighbour has filled the site, none of which is sought here, and nor is any barrier.", "known_errors": ["Our check against measurements, mostly quoted ones, had only lone atoms in pure metals, with no halogen and only two on a lattice site. It added the interstitials' zero-point energies. For the deepest H's energy against the enthalpy of solution in the bulk, in 14 cases (H), rev-vdW-DF2 was off by a mean 0.11 eV (24% of their mean size), and by 21% in the changes between them, which met our mark. The first figure is 42% in RPBE, 52% in BEEF-vdW and 23% in r²SCAN+rVV10. For the face's state against the deepest, beside the enthalpy of segregation, in 15 cases (C, S, Si and H), rev-vdW-DF2 was off by a mean 0.29 eV (23% of their mean size), and by 56% in the changes between them, which missed our mark. The first figure is 25% in RPBE, 25% in BEEF-vdW and 30% in r²SCAN+rVV10. Those on a lattice site were off by 0.70 eV (50%) and 0.75 eV (79%), against measurements that we had marked beforehand as weak.", "In random samples, the differences between a case's states and tops moved by a mean 0.01 eV (1% of their mean size) and at most 0.10 eV, in 174 cases, with two more k-points each way in rev-vdW-DF2. Lone atoms' formation energies then moved by a mean 0.01 eV (1% of their mean size) and at most 0.14 eV, in 171 cases. The Bader charges' grid wasn't tested.", "Our DFT code, a second code with its own datasets, differed on the energies between states and tops by a mean 0.02 eV (1% of their mean size) and at most 0.14 eV, in 122 cases, and in r²SCAN+rVV10 by a mean 0.02 eV (1% of their mean size) and at most 0.15 eV, in 122 cases. It didn't repeat the formation energies.", "On lattice sites, a larger slab moved those differences in rev-vdW-DF2 by a mean 0.11 eV (13% of their mean size) and at most 0.53 eV, in 18 cases, and the formation energies by a mean 0.09 eV (5% of their mean size) and at most 0.59 eV, in 20 cases.", "Between the atoms, a larger slab moved those differences in rev-vdW-DF2 by a mean 0.08 eV (4% of their mean size) and at most 0.37 eV, in 9 cases, and the formation energies by a mean 0.05 eV (4% of their mean size) and at most 0.20 eV, in 9 cases.", "With three times the starts, on the same potential, 1 of 119 states and 1 of 15 tops were new or over 0.05 eV lower."], "sites": [{"site_under_the_outermost_atoms_Å": 0.0, "the_guest_lies": "in the site", "formation_energy_eV": {"rev-vdW-DF2": 0.87, "RPBE": 0.8, "BEEF-vdW": 0.83, "r²SCAN+rVV10": 0.84, "range": "0.07 eV, 8% of their mean size", "signs": "agree"}, "energy_over_that_at_3.8_Å_eV": {"rev-vdW-DF2": 0.42, "RPBE": 0.39, "BEEF-vdW": 0.35, "r²SCAN+rVV10": 0.26, "range": "0.16 eV, 45% of their mean size", "signs": "agree"}, "in_rev-vdW-DF2": {"move_off_the_site_Å": 0.25, "height_over_the_clean_face's_outermost_atoms_Å": 0.2, "nearest_neighbours_Å": {"Co": [2.38, 2.43, 2.43], "Si": [2.66, 2.71, 2.8, 2.8]}, "bader_charge_e": 1.03, "largest_move_of_a_film_atom_Å": 0.12, "it_and_its_neighbours_Å": "Nb 0.00 0.00 0.20; Co -0.71 -1.01 -1.84; Co 2.42 0.04 -0.02; Co -0.77 2.30 -0.02; Si -1.53 -2.17 0.06; Si 1.56 2.20 -0.03; Si -1.50 1.17 -1.86; Si 1.60 -1.02 -1.86"}}, {"site_under_the_outermost_atoms_Å": 1.9, "the_guest_lies": "in the site", "formation_energy_eV": {"rev-vdW-DF2": 0.28, "RPBE": 0.24, "BEEF-vdW": 0.3, "r²SCAN+rVV10": 0.38, "range": "0.14 eV, 47% of their mean size", "signs": "agree"}, "energy_over_that_at_3.8_Å_eV": {"rev-vdW-DF2": -0.18, "RPBE": -0.17, "BEEF-vdW": -0.19, "r²SCAN+rVV10": -0.21, "range": "0.04 eV, 21% of their mean size", "signs": "agree"}, "in_rev-vdW-DF2": {"move_off_the_site_Å": 0.09, "height_over_the_clean_face's_outermost_atoms_Å": -1.78, "nearest_neighbours_Å": {"Co": [2.33, 2.38, 2.38, 2.44], "Si": [2.7, 2.73, 2.73, 2.74, 2.76, 2.76]}, "bader_charge_e": 1.14, "largest_move_of_a_film_atom_Å": 0.19, "it_and_its_neighbours_Å": "Nb 0.00 0.00 -1.78; Co -0.78 -1.11 0.11; Co -0.78 2.25 -1.92; Co 2.38 0.01 -1.92; Co -0.79 -1.12 -3.80; Si -1.56 -2.21 -1.83; Si 1.66 -1.06 0.11; Si -1.55 1.21 0.11; Si 1.58 2.24 -1.84; Si -1.54 1.10 -3.79; Si 1.55 -1.09 -3.79"}}, {"site_under_the_outermost_atoms_Å": 3.8, "the_guest_lies": "in the site", "formation_energy_eV": {"rev-vdW-DF2": 0.45, "RPBE": 0.41, "BEEF-vdW": 0.49, "r²SCAN+rVV10": 0.58, "range": "0.17 eV, 35% of their mean size", "signs": "agree"}, "in_rev-vdW-DF2": {"move_off_the_site_Å": 0.1, "height_over_the_clean_face's_outermost_atoms_Å": -3.7, "nearest_neighbours_Å": {"Co": [2.37, 2.37, 2.38, 2.4], "Si": [2.71, 2.72, 2.73, 2.73, 2.75, 2.75]}, "bader_charge_e": 1.13, "largest_move_of_a_film_atom_Å": 0.17, "it_and_its_neighbours_Å": "Nb 0.00 0.00 -3.70; Co -0.79 2.24 -3.74; Co 2.37 0.00 -3.74; Co -0.80 -1.13 -1.76; Co -0.79 -1.11 -5.67; Si -1.57 -2.21 -3.75; Si 1.57 2.22 -3.77; Si -1.58 1.14 -1.78; Si 1.60 -1.11 -1.78; Si 1.56 -1.09 -5.69; Si -1.55 1.11 -5.69"}}], "run_times": ["rev-vdW-DF2 single points on a crystal at several volumes in VASP, 3 runs (1 to 3 atoms): 382 to 395 s each on 16 vCPUs (AMD EPYC).", "RPBE single points on a crystal at several volumes in VASP, 3 runs (1 to 3 atoms): 23 to 37 s each on 16 vCPUs (AMD EPYC, Intel Xeon).", "BEEF-vdW single points on a crystal at several volumes in VASP, 3 runs (1 to 3 atoms): 380 to 445 s each on 16 vCPUs (AMD EPYC).", "r²SCAN+rVV10 single points on a crystal at several volumes in VASP, 3 runs (1 to 3 atoms): 96 to 367 s each on 16 vCPUs (AMD EPYC).", "a search with the learned potential PET-MAD, 4 runs (72 atoms): 59 to 124 s each on 16 vCPUs (AMD EPYC, Intel Xeon).", "rev-vdW-DF2 relaxation of a slab in VASP, with the learned potential PET-MAD choosing the steps, 6 runs (72 atoms): 403 to 578 s each on 16 vCPUs (AMD EPYC).", "rev-vdW-DF2 single point on a slab in VASP, with Bader's charges by critic2, 5 runs (72 atoms): 383 to 645 s each on 16 vCPUs (AMD EPYC, Intel Xeon).", "RPBE, BEEF-vdW and r²SCAN+rVV10 single points on a slab in VASP, 4 runs (72 atoms): 2,186 to 3,815 s each on 16 vCPUs (AMD EPYC).", "rev-vdW-DF2 test for spin in VASP, 4 runs (72 atoms): 633 to 2,052 s each on 16 vCPUs (AMD EPYC, Intel Xeon)."]}